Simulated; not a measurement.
{"formula": "Cd2Ge7O16", "space_group": "P-4b2", "property": "Bader charges", "method": {"name": "r²SCAN, with Bader's analysis of the density", "program": "our DFT code", "known_error": "In our tests on over 100 crystals, our DFT code's and VASP's mean charges of an element differed by 0.01 e in the median, and by about 0.3 e at most, in perchlorates, where our DFT code's match a calculation with all the electrons."}, "notes": ["Sites are numbered by element in the order of the structure's list, and are given only where an element's atoms differ by 0.05 e or more.", "A Bader charge is not an oxidation state: in a salt it's usually smaller, and in an alloy it also counts how the atoms share the space.", "Our own script averages the atoms' charges, and gives any maximum of the density on a bond between two like atoms of a non-metal or metalloid to those atoms.", "The remaining notes are on the crystal's structure and ground state.", "The gap in r²SCAN is typically 20 to 30% too narrow, by our tests."], "values": {"mean_charges_e": {"Cd": 1.44, "Ge": 2.53, "O": -1.29}, "charges_of_unlike_sites_e": {"Ge1": 2.49, "Ge2": 2.58, "Ge3": 2.51}, "mean_basin_volumes_Å3": {"Cd": 14.8, "Ge": 7.0, "O": 13.6}}, "structure": {"cell": {"a": 11.297, "c": 4.648}, "sites": [["Cd", "4g", 0.1636, 0.6636, 0], ["Ge", "2d", 0, 0.5, 0.5], ["Ge", "4g", 0.3648, 0.8648, 0], ["Ge", "8i", 0.0692, 0.1855, 0.4903], ["O", "8i", 0.0007, 0.3818, 0.2513], ["O", "8i", 0.03, 0.2805, 0.7729], ["O", "8i", 0.0649, 0.8611, 0.3337], ["O", "8i", 0.1735, 0.2322, 0.2295]], "relaxed_in": "r²SCAN", "starting_structure": "a calculated one from the Materials Project"}, "ground_state": {"method": "r²SCAN", "program": "our DFT code", "energy_above_hull_meV_per_atom": 12, "magnetic_order": "none"}, "run_times": {"this_property": ["Our DFT code, r²SCAN single point with Bader charges (50 atoms, 72 k-points): 55 s on 16 vCPUs (AMD EPYC)."]}}